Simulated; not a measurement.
{"formula": "MgNiFe4O8", "space_group": "R3m", "property": "effective masses", "method": {"name": "r²SCAN+U without spin–orbit coupling or phonons, as the bare bands' conductivity masses, averaged over each edge's carriers at 300 K", "program": "The DFT code and BoltzTraP2 26.3.1"}, "notes": ["A carrier's mass is the harmonic mean over directions.", "The distance to the next band is the least at one k-point, among the states within 0.1 eV of the edge.", "A density-of-states mass is that of one band with both spins which would hold as many carriers.", "The moments are held in their order, which a real crystal may have lost at 300 K. Another order, even of nearly the same energy, can halve or double a heavy mass.", "These masses can depend strongly on the U, and with the same U two codes differed by a quarter in one of our tests. Real carriers in such a crystal may hop as small polarons, which are left out.", "The remaining notes are on the crystal's structure and ground state.", "In our tests on oxides, the gap in r²SCAN with a U missed measured ones by 0.5 eV on average, and was about as often too wide as too narrow.", "r²SCAN+U can choose the wrong magnetic order, or give one to a crystal that really has none."], "caution": "Some of these results are doubtful; see the notes after them.", "structure": {"cell": {"a": 5.962, "c": 14.508}, "sites": [["Mg", "3a", 0, 0, 0], ["Ni", "3a", 0, 0, 0.376], ["Fe", "3a", 0, 0, 0.7546], ["Fe", "9b", 0.1641, 0.8359, 0.2114], ["O", "3a", 0, 0, 0.1354], ["O", "3a", 0, 0, 0.6218], ["O", "9b", 0.1596, 0.8404, 0.4646], ["O", "9b", 0.178, 0.822, 0.9545]], "relaxed_in": "r²SCAN+U (U = 2.4 eV on Ni and 2.5 eV on Fe)", "starting_structure": "a calculated one from the Materials Project"}, "values": {"electron_mass_mₑ": 2.6, "electron_masses_by_direction_mₑ": {"in the ab plane": 1.9, "along c": 10}, "electron_density_of_states_mass_mₑ": 3.0, "effective_density_of_conduction_states_at_300_K_per_cm3": 1.3e+20, "conduction_bottom_at": "Γ", "distance_to_the_next_conduction_band_of_its_spin_eV": 0.0, "distance_to_the_conduction_bottom_of_the_other_spin_eV": 0.45, "hole_mass_mₑ": 3.3, "hole_masses_by_direction_mₑ": {"in the ab plane": 4.2, "along c": 2.4}, "hole_density_of_states_mass_mₑ": 2.8, "effective_density_of_valence_states_at_300_K_per_cm3": 1.2e+20, "valence_top_at": "Γ", "distance_to_the_next_valence_band_of_its_spin_eV": 0.0, "distance_to_the_valence_top_of_the_other_spin_eV": 0.77}, "ground_state": {"method": "r²SCAN+U", "program": "dft", "energy_above_hull_meV_per_atom": 32, "magnetic_order": "ferrimagnetic"}, "notes_on_the_results": {"notes": ["Two bands of one spin meet at the conduction bottom, to within 5 meV.", "The remaining notes are on the crystal's structure and ground state.", "Another structure of this formula, one from the Materials Project in space group C2/m, lies 32 meV per atom below the crystal."], "on_the_method": {"known_error": "We have no test on magnets or on bands as narrow as its holes', whose masses depend strongly on the functional and the U, and whose real carriers often hop as small polarons."}}, "run_times": {"this_property": ["r²SCAN+U single point with band energies, 5 runs (14 atoms, 7×7×7 k-mesh, spin-polarised): from 17 s (bands at 44 k-points) to 55 s (bands at 320 k-points) on 16 vCPUs (AMD EPYC), summing to 3.2 min.", "BoltzTraP2, band interpolation and Boltzmann transport (14 atoms, 9 bands, 544 irreducible k-points): 10 s on 4 vCPUs (Intel Xeon).", "Together these used 52 vCPU-minutes."]}}